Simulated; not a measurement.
{"step": "SiF(CH3)2* → Si(CH3)2* + F*", "face": "Ir(111)", "about": "Part of a network of reactions for the thermal atomic layer deposition of Ir on itself. The slab was cut from the crystal at rev-vdW-DF2's lattice (a = 3.859 Å), and is 11.1 Å thick, with its lowest 67% of atoms held. In rev-vdW-DF2's tests of this slab with Cl, CO and an adatom, a finer k-mesh than the energies' moved an energy of adsorption by up to 0.02 eV (1.0%), a wider cell (where the site was the same) by 0.05 eV (2.3%), and more held layers by 0.06 eV (2.9%), where the percentages are of those energies' mean size.", "method": "Plane-wave PAW DFT in our DFT code. rev-vdW-DF2 made the structures and vibrations, from starts that learned potentials proposed, and r²SCAN+rVV10, optB88-vdW and RPBE are single points on those structures. optB88-vdW is close kin to rev-vdW-DF2, so their agreement shows little, and RPBE has no dispersion, so it binds large fragments too weakly. A star marks what is adsorbed. Each fragment is alone in its cell on a clean face, where a film that grows is crowded and rough. Energies are electronic, with no zero-point energy unless they say so. The slab is Ir96, with its lowest 64 atoms held, in a cell of 1.03 nm² by 27.5 Å, with a dipole correction. Its k-mesh is 2×2 shifted for structures and 3×3 shifted for energies, which are extrapolated from a Gaussian smearing of 0.2 eV. Each energy had a search for lower electronic states. rev-vdW-DF2's also tested for a magnet, and the other methods have spin only where it found one. Wavenumbers are with the slab held still, so by the reduced mass the stretch of a bond to one of its atoms is too low, by up to about half where that atom is much the lighter. Reactants and products are each at their lowest found, and apart, from runs that aren't among those timed here. Atoms count as bonded within 1.22 times the sum of their covalent radii plus 0.1 Å, and hollows of different stacking aren't told apart.", "search": "The learned potential PET-MAD began 18 scans and 40 guesses with the bonds half made, and refined the lowest, which it also tried at 24 other places. Another learned potential climbed from 32 copies of the lowest tops. DFT tried 4 of the lowest paths, and a lower one may exist. Moves between sites and conformers are taken to be faster than the step. One calculator jumped between all these structures, which is the likely cause of any warning on its trajectory's energy.", "known_errors": ["Against 15 barriers of small molecules on Ru, Rh, Ir and NiAl, derived from measurements (three are those of functionals that match molecular beams, one of them RPBE), the mean absolute error was 0.41 eV (46% of the mean size) in rev-vdW-DF2, 0.50 (55%) in r²SCAN+rVV10, 0.35 (39%) in optB88-vdW and 0.16 (18%) in RPBE. On average rev-vdW-DF2 put the 7 from the gas 0.56 eV (77%) too low, the 5 splittings on the surface 0.29 eV (31%) too low and the 3 recombinations 0.28 eV (22%) too high. In rev-vdW-DF2, 29 differences between them of over 0.2 eV (0.87 on average) were 58% off, and 86% had the right sign. So rev-vdW-DF2 missed our pass mark (0.2 eV and 25%, with differences under 50% off and 85% right in sign). RPBE met it. Trends between faces are barely tested. No measured case had a halogen, a precursor or a large ligand, or was on Mo or a silicide.", "A random 162 steps were searched again on PET-MAD alone, about three times as hard and from another seed. In rev-vdW-DF2 its top was over 0.1 eV lower (about 14% of a typical barrier) in 24, and that much higher in 11. Only 10 of the lower ones were converged saddles that lead to the products, and those were at most 0.5 eV lower.", "As a test of the program alone, VASP made r²SCAN+rVV10 single points on the same structures for 1099 steps of smaller fragments without spin. Its barriers differed from our DFT code's by a mean 0.004 eV (0.6% of their mean size), and by at most 0.03."], "outcome": "The top is a saddle that was converged on DFT's forces, with a negative curvature along its mode. DFT relaxations from its two sides gave the structures before and after it. Those could stop at 0.05 eV/Å, so either may be a shelf and no true minimum.", "top_above_the_reactants_eV": {"rev-vdW-DF2": 1.26, "r²SCAN+rVV10": 1.29, "optB88-vdW": 1.35, "RPBE": 1.41, "range": "0.15 eV, 11% of their mean size (0.09 eV without RPBE)"}, "reaction_energy_eV": {"rev-vdW-DF2": 1.0, "r²SCAN+rVV10": 0.98, "optB88-vdW": 1.08, "RPBE": 1.05, "range": "0.10 eV, 10% of their mean size (0.10 eV without RPBE)", "signs": "agree"}, "rates": {"about": "By transition-state theory, at kT/h over the highest in free energy of the top and the two sides, with no tunnelling, diffusion or count of equivalent paths. Where two fragments meet, a constant is per site, and is to be multiplied by both coverages. The adsorbate's atoms vibrate harmonically on a rigid slab, with imaginary modes and those under 50 cm⁻¹ raised to that, which understates the entropy of what is loosely bound.", "°C": [200, 300, 400], "forward": {"rev-vdW-DF2_zero_point_change_to_the_top_eV": -0.05, "rev-vdW-DF2_prefactor_over_the_top_at_300_°C_per_s": "5.4e+12", "log10_rate_constant_per_s": {"rev-vdW-DF2": [-0.2, 2.1, 3.7], "r²SCAN+rVV10": [-0.5, 1.8, 3.5], "optB88-vdW": [-1.2, 1.3, 3.0], "RPBE": [-1.9, 0.7, 2.6], "range": [1.7, 1.4, 1.1], "range_without_RPBE": [1.0, 0.8, 0.7]}}, "backward": {"rev-vdW-DF2_zero_point_change_to_the_top_eV": -0.01, "rev-vdW-DF2_prefactor_over_the_top_at_300_°C_per_s": "3.4e+12", "log10_rate_constant_per_s": {"rev-vdW-DF2": [9.8, 10.3, 10.6], "r²SCAN+rVV10": [9.3, 9.9, 10.3], "optB88-vdW": [9.7, 10.2, 10.6], "RPBE": [8.7, 9.4, 9.9], "range": [1.1, 0.9, 0.7], "range_without_RPBE": [0.5, 0.4, 0.3]}}}, "in_rev-vdW-DF2": {"apart": {"SiF(CH3)2*": "Si to 1 Ir", "Si(CH3)2*": "Si to 2 Ir", "F*": "F to 1 Ir"}, "along_the_path": {"before": {"eV_against_the_top_on_the_structures_mesh": -1.24, "parting_Si5–F10_Å": 1.64, "bonded": "Si to 1 Ir"}, "top": {"eV_against_the_top_on_the_structures_mesh": 0.0, "parting_Si5–F10_Å": 2.42, "bonded": "Si to 3 Ir; F to 1 Ir"}, "after": {"eV_against_the_top_on_the_structures_mesh": -0.31, "parting_Si5–F10_Å": 3.62, "bonded": "Si to 2 Ir; F to 1 Ir"}}, "at_the_top": {"bonds_to_the_slab_Å": {"Si5–Ir(s)": [2.4, 2.62, 2.63], "F10–Ir(s)": [2.08]}, "own_bonds_Å": {"C1–Si5": 1.89, "Si5–C6": 1.9}, "bader_charge_e": 0.23, "bader_charges_e": {"C1": -0.69, "Si5": 2.06, "C6": -0.68, "F10": -0.65}, "work_function_eV": {"clean": 5.75, "with_it": 5.27}, "d_band_centre_of_the_bonded_atoms_when_clean_eV": -2.13, "largest_move_of_a_slab_atom_Å": 0.11, "wavenumbers_cm-1": "196i 73 78 88 109 117 148 174 190 205 299 385 624 655 692 712 743 839 1201 1211 1360 1381 1385 1401 2924 2931 3007 3008 3013 3046", "structure_Å": "C1 0.00 0.00 3.33; H2 0.87 0.36 3.90; H3 -0.86 -0.08 4.01; H4 0.23 -0.99 2.91; Si5 -0.38 1.29 2.00; C6 -1.05 2.75 3.02; H7 -1.10 3.73 2.54; H8 -2.07 2.48 3.34; H9 -0.38 2.83 3.90; F10 1.66 2.57 2.09; Ir(s) -2.06 0.54 0.11; Ir(s) 0.69 0.51 0.01; Ir(s) -0.73 2.95 0.00; Ir(s) 2.03 2.90 0.08"}}, "run_times": ["a search for a fragment's poses with the learned potential PET-MAD (106 atoms): 479 s on 16 vCPUs (AMD EPYC).", "a search for a step's saddles with the learned potential PET-MAD (106 atoms): 1,705 s on 16 vCPUs (AMD EPYC).", "rev-vdW-DF2 search for a saddle and its ends in our DFT code, with the learned potential PET-MAD choosing the steps, 2 runs (106 atoms): 811 to 3,801 s each on 16 vCPUs (AMD EPYC, Intel Xeon).", "rev-vdW-DF2 relaxation of a slab in our DFT code (96 atoms): 58 s on 16 vCPUs (AMD EPYC).", "rev-vdW-DF2 single point on a slab in our DFT code, with a search for lower electronic states, 3 runs (96 to 106 atoms): 30 to 457 s each on 16 vCPUs (AMD EPYC).", "r²SCAN+rVV10 single point on a slab in our DFT code, with a search for lower electronic states, 2 runs (96 to 106 atoms): 206 to 356 s each on 16 vCPUs (AMD EPYC, Intel Xeon).", "optB88-vdW single point on a slab in our DFT code, with a search for lower electronic states, 2 runs (96 to 106 atoms): 52 to 221 s each on 16 vCPUs (AMD EPYC, Intel Xeon).", "RPBE single point on a slab in our DFT code, with a search for lower electronic states, 2 runs (96 to 106 atoms): 39 to 69 s each on 16 vCPUs (AMD EPYC).", "searches for saddles and their ends with a learned potential, and not DFT (106 atoms): 19 s on one shared H100.", "rev-vdW-DF2 force constants of an adsorbate by finite differences in our DFT code, 2 runs (106 atoms): 686 to 704 s each on 16 vCPUs (AMD EPYC)."]}